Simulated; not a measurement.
{"formula": "RbCuScS3", "space_group": "Cmcm", "property": "orbital make-up of the electronic states", "method": {"name": "r²SCAN, with Löwdin's projections of the states", "program": "our DFT code", "known_error": "In our tests on 61 crystals, our DFT code and VASP agreed within 0.05 eV on a centre and 1 point on a share nine times in ten, but another choice of orbitals often changes a share by 10 to 60% of itself, and typically moves a centre by 0.1 eV, or by 0.3 for an early metal's d and 0.7 for a metal's p."}, "notes": ["Our DFT code projects the states on free atoms' orbitals, made orthogonal by Löwdin's method, and our own script averages over energy, so counts and shares are approximate.", "A shell's centre is the mean energy of the middle 80% of its filled states, over all its element's atoms, and its marks are the means around their 10% and 90% points. Its count includes its share of the bonds, so a formally empty shell has one too.", "Energies are from the Fermi level, and states are counted down to −12 eV, or −17 for Rb 4p, Sc 3d and S 3p. A shell may have gaps between its marks, so its centre is a mean and needn't be a level. Weight in a distant band can pull a mark far out, and the centre too.", "Densities of states are of both spins, and are converged to about 5%, except beside narrow peaks and in dips. Those at the Fermi level are averaged over about 0.1 eV, so beside a steep edge they take in its tail.", "The empty d shell of Rb isn't projected on, though those of Ca, Sr and Ba are. So the other atoms' figures take in part of that weight, and can read up to about a fifth higher than they would beside one of those three.", "The rest of the states lies in shells that aren't named, such as most elements' outer s, or in no orbital, as between the atoms. Most metals' empty p shells aren't projected on, so their neighbours' counts and shares take in part of that weight.", "The d shell of Sc is wide enough to take in part of the neighbours' states, so its weight in the filled states and at the Fermi level can be too high.", "These states are calculated without spin–orbit coupling, which would split Rb 4p.", "The remaining notes are on the crystal's structure and ground state.", "r²SCAN can give a metal moments that are too large, or that the real one lacks, and can choose the wrong order."], "values": {"filled_shells": {"Rb 4p": {"electrons_per_atom": 6.0, "centre_eV": -10.5, "lower_mark_eV": -10.9, "upper_mark_eV": -10.4}, "Cu 3d": {"electrons_per_atom": 9.5, "centre_eV": -2.56, "lower_mark_eV": -3.9, "upper_mark_eV": -0.7}, "Sc 3d": {"electrons_per_atom": 1.7, "centre_eV": null, "lower_mark_eV": null, "upper_mark_eV": -0.8}, "S 3p": {"electrons_per_atom": 4.9, "centre_eV": -2.39, "lower_mark_eV": -4.3, "upper_mark_eV": -0.5}}, "states_at_the_fermi_level_per_eV_per_atom": 0.5, "mean_states_per_eV_per_atom_in_ranges_from_the_fermi_level": {"−1.5 to 0 eV": 0.84, "−0.3 to 0 eV": 0.77, "0 to 0.3 eV": 0.49, "0 to 1.5 eV": 0.11}, "shares_at_the_fermi_level_percent": {"S 3p": 64, "Cu 3d": 29, "Sc 3d": 4, "the rest": 3}, "states_at_the_fermi_level_per_eV_per_atom_of_its_element": {"Cu 3d": 0.88, "Sc 3d": 0.11, "S 3p": 0.65}}, "structure": {"cell": {"a": 3.78, "b": 14.508, "c": 10.047}, "sites": [["Rb", "4c", 0, 0.2595, 0.25], ["Cu", "4c", 0, 0.5411, 0.25], ["Sc", "4a", 0, 0, 0], ["S", "4c", 0, 0.9524, 0.25], ["S", "8f", 0, 0.3835, 0.5528]], "relaxed_in": "r²SCAN", "starting_structure": "a calculated one from the Alexandria database"}, "ground_state": {"method": "r²SCAN", "program": "our DFT code", "energy_above_hull_meV_per_atom": 29, "magnetic_order": "antiferromagnetic"}, "notes_on_the_results": {"notes": ["Part of Sc 3d lies far down, among the s bands, which pull its lower mark down to −9.3 eV, and can pull its centre too, which comes out at −2.74 eV, so neither is given as a value.", "Within 1.5 eV of the Fermi level the density of states, per eV and atom and averaged over about 0.1 eV, is highest (1.05) at −1.10 eV. Within 1.5 eV of the Fermi level it is lowest (0.000) at the upper end of that range."]}, "run_times": {"this_property": ["Our DFT code, r²SCAN single point with density of states (24 atoms, 108 k-points, 595-point k-mesh for the density of states, spin-polarised): 2.1 min on 16 vCPUs (Intel Xeon)."]}}